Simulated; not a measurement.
{"material": "amorphous SiO₂/largely crystalline HfO₂ with an oxide layer of 75% Al and 25% Ag", "family": "dipole layers between amorphous silica and largely crystalline hafnia", "design": {"dopant": "Al", "codopant": "Ag", "share": 25}, "added_cations_1e14_per_cm2": {"Ag": 1.81, "Al": 5.44}, "method": "Learned potentials made this structure. NEP89 quenched the two films, and PET-MAD relaxed them, and then, with every mass set to 25 u, melted the middle of the stack at 5000 K, held it at 3200 K for 4.5 ps, cooled it to 1400 K in 9 ps and then to 100 K, and relaxed it. r²SCAN at 500 eV (PAW, Γ point, dipole correction) then relaxed it for up to 12 steps, towards 0.12 eV/Å. Atoms tagged 0 stayed where the potentials put them, and those tagged 2 moved as one body. The undoped stacks' and crystalline oxides' values were calculated beforehand in the DFT code, with the same PAW files. A threshold shift is the vacuum step of a blank, which is the same stack with a layer of HfO₂, less this stack's.", "check_against_measurements": "This method missed its check: for six elements, differences between mean shifts were 0.32 V off, where 0.25 was allowed and predicting no change gives 0.44. That supports a large change's direction, and not its size. The other quantities are unchecked. No measured shift was compared for Ag. Measured with Al alone, in other stacks: +40 mV for each 10¹⁴/cm² (Suarez-Segovia et al., IEEE Electron Device Letters), and +0.12 V for 0.56 nm of its oxide (Zheng et al., IEEE Transactions on Electron Devices, 2022).", "limits": "There is no silicon channel, gate metal or fixed charge, and the layer was put at the interface by hand. The potentials have no explicit long-range electrostatics. PET-MAD's energies favour large dipoles more than r²SCAN's do, so it probably exaggerates differences between layers. The slab's free faces can set its gap. The melt's height is fixed by an assumed volume for each oxide, which the added thickness mostly repeats.", "note": "This is one small glass. Its step scatters from glass to glass by 0.6 to 1.2 V, depending on the layer, so only the mean of many is a prediction. A state's shares are as the DFT code divides it among the atoms, and another division would give other shares.", "zero_of_the_shifts": "The blank only adds HfO₂ to HfO₂, which should shift nothing, yet its vacuum step lies 0.26 ± 0.05 V from that of the stack with no layer, for an unknown cause. So the zero of these shifts is unsure by about that much, and those from the blank were mostly more negative than the measured ones.", "threshold_shift_of_all_cells_V": {"mean": -0.353, "standard_error": 0.078, "cells": 125, "mean_from_the_stack_with_no_layer": -0.095}, "r2SCAN": {"vacuum_step_hafnia_less_silica_eV": -0.562, "slab_gap_eV": 3.251, "highest_filled_state_shares": {"Si": 0.0, "O": 0.5, "Hf": 0.01, "Ag": 0.46, "Al": 0.02}, "lowest_empty_state_shares": {"Si": 0.36, "O": 0.55, "Hf": 0.01, "Ag": 0.07, "Al": 0.02}, "threshold_shift_V": -0.981, "largest_force_left_eV_per_angstrom": 0.059, "dopants": {"Ag": {"effective_coordination_number": 3.0, "oxygen_bond_angstrom": 2.363, "share_of_its_oxygens_on_Si": 0.57, "share_of_its_oxygens_on_Hf": 0.29}, "Al": {"effective_coordination_number": 3.89, "oxygen_bond_angstrom": 1.781, "share_of_its_oxygens_on_Si": 0.5, "share_of_its_oxygens_on_Hf": 0.39}}, "Si_O_Si_bridges": 43, "oxygens_on_one_Si": 9, "O_O_bonds": 0}, "structure_from_the_learned_potentials": {"cell_angstrom": [10.5, 10.5, 28.0], "elements": "Si O Si Si Si O O O O Si O O Si O O O O O Si O O Si O O Si Si O Si O Si O O O O Si O O Si O Si O O O Si Si O Si Si Si O Si O O O Si O O O O O O O O Si O O O O O Si O O Hf O Hf O O O O O O Hf O O O Hf Hf O Hf O O Hf Hf Hf O O Hf O Hf O O Hf Hf Hf O Hf O O O Hf O O Hf Hf Hf O O O O O O Hf O O Hf O O O O O O O O O O Hf O O Hf Hf O O O O O O O O Ag Ag O O Al Al Al Al O O O O Al Al", "tags": "000010011100010000011100110110011101101110000110110000111001101111001000221212122212212122222111211121122122221122122121122111222221111112111111111111111111111111", "positions_angstrom": [[8.664, 9.329, 6.037], [10.185, 8.838, 5.976], [7.684, 6.596, 5.89], [7.259, 2.282, 8.316], [7.82, 8.621, 11.391], [2.057, 10.131, 5.958], [5.978, 1.662, 7.522], [2.429, 5.256, 10.121], [6.292, 8.734, 11.918], [2.793, 2.397, 8.917], [9.453, 3.037, 5.043], [3.985, 9.291, 7.433], [4.941, 5.082, 6.063], [10.252, 0.112, 9.482], [10.035, 4.465, 7.292], [1.264, 8.725, 8.022], [8.048, 9.364, 7.557], [1.68, 3.224, 8.089], [7.469, 8.053, 8.356], [3.721, 2.893, 12.552], [3.568, 7.382, 9.323], [2.272, 2.661, 11.965], [6.226, 5.941, 5.547], [8.746, 0.332, 5.426], [5.251, 4.37, 8.999], [3.657, 6.242, 10.476], [8.416, 2.32, 7.2], [9.054, 0.81, 10.499], [4.193, 3.16, 9.087], [5.539, 1.998, 5.976], [4.389, 0.881, 5.706], [0.296, 6.439, 11.414], [8.405, 10.115, 11.317], [7.954, 1.48, 9.544], [3.386, 0.126, 6.747], [2.256, 2.066, 10.418], [0.108, 4.658, 9.638], [2.026, 5.938, 5.91], [9.622, 1.769, 11.664], [5.057, 9.827, 11.57], [6.736, 3.712, 8.913], [6.88, 1.986, 5.053], [7.811, 8.13, 5.289], [4.512, 8.522, 8.734], [0.859, 4.606, 8.206], [9.621, 3.14, 13.952], [10.26, 1.787, 13.194], [1.22, 8.806, 6.4], [0.997, 5.114, 10.891], [5.031, 5.385, 10.266], [9.922, 4.499, 5.663], [8.8, 5.603, 5.268], [1.813, 5.718, 7.511], [5.887, 7.891, 8.216], [10.225, 7.162, 12.778], [1.323, 4.03, 12.038], [5.589, 0.788, 11.965], [4.932, 5.23, 7.667], [3.539, 5.602, 5.445], [1.629, 9.058, 10.633], [1.358, 1.705, 12.898], [0.9, 5.006, 5.147], [4.807, 9.596, 9.944], [0.882, 9.502, 9.373], [7.954, 8.011, 9.884], [8.795, 7.843, 12.385], [4.967, 3.49, 5.752], [1.839, 7.519, 5.657], [0.614, 3.395, 17.378], [8.409, 1.913, 5.629], [7.998, 6.759, 7.504], [3.024, 1.074, 7.991], [6.257, 5.219, 21.431], [7.369, 3.469, 21.141], [4.564, 10.497, 18.853], [10.09, 10.467, 20.943], [0.543, 10.41, 17.152], [7.699, 1.72, 22.955], [3.446, 8.72, 18.922], [4.89, 1.716, 22.907], [10.089, 3.462, 20.939], [3.593, 10.466, 22.53], [1.191, 4.982, 15.513], [2.121, 10.466, 21.138], [7.37, 10.471, 21.141], [2.022, 8.648, 17.429], [1.005, 1.716, 21.42], [6.02, 5.259, 19.228], [1.007, 8.716, 21.422], [2.448, 8.717, 22.952], [2.448, 1.719, 22.946], [8.845, 3.466, 22.528], [1.007, 5.215, 21.421], [9.922, 3.436, 18.914], [8.7, 8.669, 19.234], [4.651, 0.941, 14.567], [6.258, 8.72, 21.429], [8.435, 7.066, 17.273], [9.858, 6.969, 18.786], [8.716, 1.847, 18.688], [4.841, 10.469, 20.947], [4.538, 6.926, 18.772], [1.933, 5.238, 17.414], [8.844, 10.469, 22.53], [7.701, 5.218, 22.957], [2.035, 1.89, 17.593], [10.142, 1.717, 22.899], [4.891, 5.218, 22.905], [2.119, 6.966, 21.139], [6.254, 1.72, 21.43], [6.228, 3.465, 17.351], [3.484, 1.78, 19.067], [3.593, 6.966, 22.531], [3.591, 3.466, 22.53], [9.83, 10.413, 18.799], [10.088, 6.965, 20.939], [4.891, 8.716, 22.902], [3.161, 6.934, 17.137], [2.448, 5.216, 22.951], [10.023, 0.515, 14.178], [5.976, 1.656, 19.264], [8.847, 6.967, 22.53], [7.701, 8.723, 22.956], [0.728, 1.63, 19.277], [4.666, 3.513, 18.778], [2.106, 9.412, 15.35], [4.84, 6.967, 20.946], [10.143, 5.215, 22.896], [4.84, 3.467, 20.947], [2.12, 3.468, 21.134], [10.143, 8.712, 22.899], [7.763, 1.754, 15.635], [0.741, 8.785, 19.2], [5.955, 8.684, 19.338], [3.476, 5.22, 19.003], [7.241, 8.649, 17.794], [0.733, 5.252, 19.231], [7.369, 6.97, 21.146], [7.139, 1.462, 17.451], [7.221, 5.328, 17.402], [3.279, 0.1, 17.215], [8.714, 5.042, 18.718], [8.38, 4.539, 15.71], [5.905, 10.311, 17.324], [1.912, 1.472, 15.554], [0.686, 7.061, 17.312], [9.861, 6.072, 13.857], [3.273, 6.871, 11.918], [6.976, 0.2, 14.161], [2.41, 5.798, 13.886], [6.483, 3.034, 13.585], [0.946, 8.17, 13.126], [3.304, 0.32, 15.403], [7.822, 3.16, 14.637], [0.744, 0.12, 15.371], [2.375, 8.432, 12.142], [3.215, 3.517, 17.239], [8.395, 10.25, 17.336], [5.943, 6.969, 17.264], [3.712, 9.493, 12.392], [10.053, 4.736, 14.906], [5.113, 2.014, 13.201]]}, "structure_after_r2SCAN": {"cell_angstrom": [10.5, 10.5, 28.0], "elements": "Si O Si Si Si O O O O Si O O Si O O O O O Si O O Si O O Si Si O Si O Si O O O O Si O O Si O Si O O O Si Si O Si Si Si O Si O O O Si O O O O O O O O Si O O O O O Si O O Hf O Hf O O O O O O Hf O O O Hf Hf O Hf O O Hf Hf Hf O O Hf O Hf O O Hf Hf Hf O Hf O O O Hf O O Hf Hf Hf O O O O O O Hf O O Hf O O O O O O O O O O Hf O O Hf Hf O O O O O O O O Ag Ag O O Al Al Al Al O O O O Al Al", "tags": "000010011100010000011100110110011101101110000110110000111001101111001000221212122212212122222111211121122122221122122121122111222221111112111111111111111111111111", "positions_angstrom": [[8.664, 9.329, 6.037], [10.185, 8.838, 5.976], [7.684, 6.596, 5.89], [7.259, 2.282, 8.316], [7.796, 8.538, 11.389], [2.057, 10.131, 5.958], [5.978, 1.662, 7.522], [2.453, 5.242, 10.128], [6.262, 8.67, 11.905], [2.821, 2.408, 8.887], [9.453, 3.037, 5.043], [3.985, 9.291, 7.433], [4.941, 5.082, 6.063], [10.193, -0.011, 9.438], [10.035, 4.465, 7.292], [1.264, 8.725, 8.022], [8.048, 9.364, 7.557], [1.68, 3.224, 8.089], [7.469, 8.053, 8.356], [3.812, 2.844, 12.515], [3.564, 7.367, 9.291], [2.369, 2.601, 11.919], [6.226, 5.941, 5.547], [8.746, 0.332, 5.426], [5.271, 4.38, 8.999], [3.666, 6.25, 10.461], [8.416, 2.32, 7.2], [9.024, 0.708, 10.444], [4.218, 3.168, 9.051], [5.539, 1.998, 5.976], [4.389, 0.881, 5.706], [0.333, 6.383, 11.414], [8.36, 10.04, 11.298], [7.928, 1.427, 9.522], [3.386, 0.126, 6.747], [2.321, 2.04, 10.373], [0.127, 4.629, 9.643], [2.026, 5.938, 5.91], [9.711, 1.629, 11.553], [5.052, 9.802, 11.543], [6.757, 3.718, 8.909], [6.88, 1.986, 5.053], [7.811, 8.13, 5.289], [4.512, 8.522, 8.734], [0.859, 4.606, 8.206], [9.788, 2.92, 13.77], [10.405, 1.561, 13.049], [1.22, 8.806, 6.4], [1.03, 5.053, 10.899], [5.046, 5.398, 10.26], [9.922, 4.499, 5.663], [8.8, 5.603, 5.268], [1.813, 5.718, 7.511], [5.887, 7.891, 8.216], [10.208, 7.079, 12.762], [1.382, 3.945, 12.011], [5.629, 0.76, 11.815], [4.932, 5.23, 7.667], [3.539, 5.602, 5.445], [1.642, 9.027, 10.65], [1.49, 1.54, 12.744], [0.9, 5.006, 5.147], [4.784, 9.578, 9.934], [0.88, 9.444, 9.393], [7.952, 7.952, 9.878], [8.748, 7.727, 12.385], [4.967, 3.49, 5.752], [1.839, 7.519, 5.657], [0.859, 3.021, 17.029], [8.409, 1.913, 5.629], [7.998, 6.759, 7.504], [3.024, 1.074, 7.991], [6.51, 4.819, 21.086], [7.622, 3.069, 20.795], [4.815, 10.102, 18.511], [10.343, 10.066, 20.598], [0.77, 9.912, 16.78], [7.953, 1.32, 22.609], [3.691, 8.325, 18.589], [5.144, 1.316, 22.561], [10.342, 3.062, 20.593], [3.846, 10.066, 22.184], [1.428, 4.658, 15.194], [2.374, 10.065, 20.792], [7.624, 10.071, 20.796], [2.278, 8.254, 17.103], [1.259, 1.316, 21.074], [6.259, 4.874, 18.91], [1.26, 8.316, 21.077], [2.702, 8.317, 22.607], [2.701, 1.319, 22.6], [9.098, 3.066, 22.182], [1.26, 4.815, 21.075], [10.168, 3.048, 18.574], [8.953, 8.297, 18.894], [4.892, 0.783, 14.419], [6.511, 8.32, 21.084], [8.685, 6.68, 16.972], [10.111, 6.584, 18.457], [8.972, 1.464, 18.327], [5.094, 10.069, 20.601], [4.785, 6.543, 18.438], [2.187, 4.848, 17.109], [9.098, 10.068, 22.184], [7.955, 4.817, 22.611], [2.285, 1.513, 17.249], [10.396, 1.317, 22.554], [5.145, 4.818, 22.56], [2.372, 6.566, 20.793], [6.508, 1.319, 21.084], [6.47, 3.088, 17.034], [3.735, 1.389, 18.723], [3.847, 6.565, 22.185], [3.844, 3.066, 22.184], [10.083, 10.02, 18.445], [10.341, 6.565, 20.594], [5.144, 8.316, 22.557], [3.417, 6.54, 16.791], [2.701, 4.816, 22.606], [10.205, 0.235, 13.947], [6.23, 1.258, 18.914], [9.1, 6.566, 22.185], [7.954, 8.322, 22.611], [0.98, 1.225, 18.911], [4.913, 3.114, 18.436], [2.422, 9.02, 14.974], [5.093, 6.567, 20.6], [10.396, 4.814, 22.55], [5.093, 3.066, 20.602], [2.373, 3.068, 20.789], [10.396, 8.312, 22.553], [7.975, 1.441, 15.298], [0.998, 8.389, 18.865], [6.202, 8.297, 18.994], [3.726, 4.827, 18.66], [7.498, 8.269, 17.461], [0.993, 4.849, 18.895], [7.622, 6.57, 20.801], [7.382, 1.074, 17.112], [7.455, 4.964, 17.137], [3.509, -0.298, 16.894], [8.969, 4.658, 18.426], [8.602, 4.236, 15.51], [6.144, 9.92, 16.972], [2.126, 1.048, 15.246], [0.936, 6.665, 16.987], [9.933, 5.945, 13.82], [3.304, 6.895, 11.904], [7.131, -0.105, 13.902], [2.685, 5.683, 13.769], [6.616, 2.95, 13.426], [0.852, 8.177, 13.086], [3.554, -0.044, 15.084], [7.991, 2.926, 14.424], [0.983, -0.322, 15.018], [2.362, 8.426, 12.2], [3.465, 3.127, 16.895], [8.637, 9.874, 16.989], [6.185, 6.591, 16.94], [3.715, 9.5, 12.399], [10.249, 4.492, 14.689], [5.235, 1.945, 13.1]]}, "run_times": ["melt and quench of 2 cells with the learned potential PET-MAD, 64 runs (162 atoms): 2,179 to 6,500 s each on 4 vCPUs (AMD EPYC, Intel Xeon).", "r²SCAN relaxation, 127 runs (162 atoms): 92 to 948 s each on 16 vCPUs (AMD EPYC, Intel Xeon).", "HSE06 single point, 4 runs (162 atoms): 328 to 1,134 s each on 16 vCPUs (AMD EPYC, Intel Xeon)."]}